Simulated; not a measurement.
{"material": "amorphous Hf₀.₆Ta₀.₄O₁.₃₄N₀.₅₇ on Si", "family": "amorphous insulators on silicon, germanium and other cubic channels", "design": {"channel": "Si", "host": "Hf", "guest": "Ta", "share": 0.4, "nitrogen": 0.3}, "what": "one periodic stack of amorphous Hf₀.₆Ta₀.₄O₁.₃₄N₀.₅₇ and Si(001), with two interfaces", "formula": "Hf24Ta16N28O62Si88", "method": "A stack is periodic, with two abrupt interfaces on Si(001), and has no native oxide, interlayer, hydrogen or fixed charge. The insulator has just enough extra anions to take the electrons of the faces' cut bonds. The insulator was melted and quenched between the faces by the learned potential PET-MAD, with every mass set to 25 u, under restraints that keep the channel whole, its back bonds free of anions, the anions apart and the film unpolarised. Then r²SCAN relaxed it for up to about eight steps at one k-point, with the channel's inner planes held, and lined up the two sides by the potentials at their atoms. The insulator's edges are medians over 6 cells of the glass alone, which PET-MAD quenched and r²SCAN relaxed. They are from PBE0 with 1/ε∞ of exact exchange, in one snapshot of PET-MAD's zero-point and 300 K vibrations. The channel's edges are HSE06's at r²SCAN's lattice, with the valence edge raised as spin–orbit coupling raises r²SCAN's. The code is our DFT code, but for the channel's lattice and spin–orbit shift and the glass's ε∞, which are VASP's.", "check_against_measurements": {"summary": "This method failed its check, against internal photoemission from one group on 12 channels and photoemission from seven groups on silicon. Between channels, a change in the insulator's conduction edge over the channel's valence edge was 0.68 eV off (root mean square), where 0.5 was allowed and predicting no change gives 0.70. A change of insulator was 0.69 eV off for electrons, against 0.64, and 0.87 for holes, against 0.92. Without silica, both were about twice as far off as predicting no change. Against internal photoemission, the conduction edges of insulators other than silica lay 0.5 eV too low on silicon, on average, and 0.5 eV too high on germanium. Barriers for holes were 0.7 eV too high on average, and Al₂O₃'s and HfO₂'s on silicon 0.9 to 2.3 eV too high. Nine of the alloy channels weren't compared, SiGe among them. The channel's gap, which the barrier for electrons subtracts, is unchecked, as are the density, the permittivity and the bonds.", "properties": {}}, "caveats": ["The potential feels no long-range field, and it sets where the ions near the interface end up, and so the interface's dipole. Melting eight pairs again in r²SCAN moved their mean barriers by up to 0.7 eV, and the standard errors leave that out.", "A stack has a gap if r²SCAN gives it over 0.3 eV at its one k-point. The others are averaged in, and the mean is unsound if they are the majority.", "By our own rule, a cell is partly crystallised if its cations' strongest Bragg peak is over half a perfect crystal's. Glassy ones have 0.15 to 0.4 of it, and some lie between.", "The hybrid's gaps of these glasses can miss those of real films by about 2 eV either way. Silica's is 9.9 eV against a measured 8.9 (Afanas'ev and Stesmans, 2000)."], "against_photoemission": "This very pair wasn't compared. In the check's HfO₂ on Si, the insulator's conduction edge over the channel's valence edge is 0.65 eV below the median of 3 series of measurements (whose values span 0.1 eV), and the barrier for holes is 1.12 eV above the median of 6 series of measurements (whose values span 0.6 eV). In the check's Hf₀.₇Si₀.₃O₂ on Si, the insulator's conduction edge over the channel's valence edge is 0.37 eV below the median of 2 series of measurements (whose values span 0.5 eV), and the barrier for holes is 1.20 eV above the median of 2 series of measurements (whose values span 0.6 eV). In the check's Hf₀.₉Si₀.₁O₂ on Si, the insulator's conduction edge over the channel's valence edge is 0.25 eV below one group's measured value, and the barrier for holes is 0.63 eV above one group's measured value. Nitrogen moves the valence edge, and this design may miss by another amount.", "this_stack": {"electron_barrier_ev": 0.011, "hole_barrier_ev": 2.977, "r2scan_gap_at_one_k_point_ev": 0.343}, "mean_of_all_stacks": {"electron_barrier_ev": 0.429, "hole_barrier_ev": 2.562, "percent_with_a_gap": 100.0}, "partly_crystallised": false, "strongest_bragg_peak_of_the_cations": 0.284, "mean_atom_of_the_channel_faces": {"bonds_to_insulator_anions": 2.0, "bonds_to_insulator_cations": 0.0, "bonds_along_the_face": 0.0, "share_with_under_four_bonds": 0.062}, "largest_force_left_ev_angstrom": 0.099, "quench_ps": 13.8, "structure_from_learned_potential": {"lattice_angstrom": [[10.88, 0.0, 0.0], [0.0, 10.88, 0.0], [0.0, 0.0, 30.461]], "sites_fractional": [["Si", 0.9999, 0.0019, 0.4325], ["Si", 0.1927, 0.2105, 0.4509], ["Si", 0.9409, 0.462, 0.4544], ["Si", 0.2342, 0.7382, 0.4471], ["Si", 0.5369, 0.0411, 0.4568], ["Si", 0.7382, 0.245, 0.4439], ["Si", 0.5154, 0.5081, 0.4616], ["Si", 0.7883, 0.8054, 0.442], ["Si", 0.108, 0.3738, 0.4087], ["Si", 0.3691, 0.1238, 0.4102], ["Si", 0.1261, 0.864, 0.3965], ["Si", 0.3848, 0.6251, 0.4083], ["Si", 0.6107, 0.3764, 0.4048], ["Si", 0.8666, 0.1321, 0.3958], ["Si", 0.6239, 0.8939, 0.4039], ["Si", 0.8679, 0.6244, 0.406], ["Si", 0.0004, 0.2555, 0.3563], ["Si", 0.2555, 0.9996, 0.3585], ["Si", 0.9936, 0.7402, 0.3566], ["Si", 0.2501, 0.4983, 0.3628], ["Si", 0.4893, 0.2477, 0.3602], ["Si", 0.7467, 0.0013, 0.3547], ["Si", 0.5014, 0.7537, 0.3605], ["Si", 0.7424, 0.5002, 0.3597], ["Si", 0.125, 0.125, 0.3125], ["Si", 0.375, 0.375, 0.3125], ["Si", 0.125, 0.625, 0.3125], ["Si", 0.375, 0.875, 0.3125], ["Si", 0.625, 0.125, 0.3125], ["Si", 0.875, 0.375, 0.3125], ["Si", 0.625, 0.625, 0.3125], ["Si", 0.875, 0.875, 0.3125], ["Si", 0.0, 0.0, 0.2679], ["Si", 0.25, 0.25, 0.2679], ["Si", 0.0, 0.5, 0.2679], ["Si", 0.25, 0.75, 0.2679], ["Si", 0.5, 0.0, 0.2679], ["Si", 0.75, 0.25, 0.2679], ["Si", 0.5, 0.5, 0.2679], ["Si", 0.75, 0.75, 0.2679], ["Si", 0.125, 0.375, 0.2232], ["Si", 0.375, 0.125, 0.2232], ["Si", 0.125, 0.875, 0.2232], ["Si", 0.375, 0.625, 0.2232], ["Si", 0.625, 0.375, 0.2232], ["Si", 0.875, 0.125, 0.2232], ["Si", 0.625, 0.875, 0.2232], ["Si", 0.875, 0.625, 0.2232], ["Si", 0.0, 0.25, 0.1786], ["Si", 0.25, 0.0, 0.1786], ["Si", 0.0, 0.75, 0.1786], ["Si", 0.25, 0.5, 0.1786], ["Si", 0.5, 0.25, 0.1786], ["Si", 0.75, 0.0, 0.1786], ["Si", 0.5, 0.75, 0.1786], ["Si", 0.75, 0.5, 0.1786], ["Si", 0.125, 0.125, 0.1339], ["Si", 0.375, 0.375, 0.1339], ["Si", 0.125, 0.625, 0.1339], ["Si", 0.375, 0.875, 0.1339], ["Si", 0.625, 0.125, 0.1339], ["Si", 0.875, 0.375, 0.1339], ["Si", 0.625, 0.625, 0.1339], ["Si", 0.875, 0.875, 0.1339], ["Si", 0.0009, 0.9983, 0.0887], ["Si", 0.2603, 0.2404, 0.0899], ["Si", 0.0089, 0.4982, 0.0905], ["Si", 0.2598, 0.7383, 0.0875], ["Si", 0.5084, 0.9946, 0.0874], ["Si", 0.7539, 0.2401, 0.0892], ["Si", 0.5066, 0.4957, 0.0882], ["Si", 0.7498, 0.7488, 0.0879], ["Si", 0.1436, 0.3769, 0.0485], ["Si", 0.3924, 0.1251, 0.0432], ["Si", 0.1364, 0.8734, 0.0468], ["Si", 0.392, 0.6183, 0.0389], ["Si", 0.63, 0.3628, 0.046], ["Si", 0.875, 0.1165, 0.0416], ["Si", 0.632, 0.8699, 0.0386], ["Si", 0.8792, 0.6174, 0.0464], ["Si", 0.0021, 0.265, 0.0096], ["Si", 0.287, 0.969, 0.0032], ["Si", 0.9821, 0.7721, 0.0098], ["Si", 0.2941, 0.46, 0.9984], ["Si", 0.5136, 0.2575, 0.9853], ["Si", 0.7765, 0.9704, 0.9906], ["Si", 0.4966, 0.7603, 0.9906], ["Si", 0.7854, 0.4625, 0.0047], ["O", 0.4687, 0.7248, 0.5387], ["O", 0.4007, 0.2029, 0.725], ["O", 0.3854, 0.9159, 0.5979], ["O", 0.7514, 0.2207, 0.8669], ["Hf", 0.891, 0.0839, 0.8591], ["O", 0.6318, 0.5574, 0.4947], ["O", 0.6414, 0.2152, 0.7012], ["O", 0.0053, 0.1891, 0.7168], ["N", 0.2401, 0.7292, 0.5665], ["N", 0.5684, 0.8056, 0.8304], ["N", 0.379, 0.8585, 0.9797], ["Ta", 0.6415, 0.7109, 0.5389], ["Hf", 0.0617, 0.0443, 0.6636], ["O", 0.0287, 0.9851, 0.8895], ["Hf", 0.7242, 0.972, 0.6284], ["N", 0.2195, 0.6447, 0.6644], ["Hf", 0.5575, 0.167, 0.5431], ["Ta", 0.2723, 0.8015, 0.6225], ["N", 0.8552, 0.1235, 0.6527], ["Hf", 0.6461, 0.927, 0.7891], ["O", 0.6435, 0.0985, 0.5934], ["Hf", 0.1294, 0.1295, 0.9195], ["O", 0.6705, 0.4505, 0.8608], ["O", 0.9517, 0.5234, 0.5056], ["Hf", 0.3544, 0.9052, 0.9126], ["N", 0.6528, 0.2654, 0.9536], ["O", 0.9485, 0.1934, 0.9101], ["O", 0.7874, 0.6384, 0.6721], ["N", 0.7237, 0.7895, 0.4936], ["O", 0.4936, 0.2284, 0.8645], ["O", 0.2647, 0.3933, 0.658], ["O", 0.3058, 0.7922, 0.8609], ["O", 0.0918, 0.0974, 0.4594], ["N", 0.1861, 0.4863, 0.5714], ["O", 0.9988, 0.6008, 0.6071], ["N", 0.3167, 0.8784, 0.6958], ["O", 0.405, 0.3669, 0.9816], ["Hf", 0.8155, 0.3309, 0.9253], ["Ta", 0.136, 0.511, 0.6326], ["O", 0.5614, 0.4433, 0.687], ["O", 0.0639, 0.952, 0.7266], ["Ta", 0.2776, 0.4328, 0.8945], ["O", 0.7405, 0.9751, 0.8476], ["O", 0.4748, 0.6643, 0.7226], ["Hf", 0.9748, 0.4849, 0.7313], ["N", 0.5524, 0.7236, 0.9374], ["O", 0.2311, 0.4976, 0.9497], ["N", 0.8999, 0.3642, 0.985], ["N", 0.9039, 0.9075, 0.4627], ["Ta", 0.0427, 0.0964, 0.7695], ["Ta", 0.9122, 0.1911, 0.5953], ["O", 0.0217, 0.4265, 0.6717], ["O", 0.4437, 0.7188, 0.6413], ["O", 0.4838, 0.8935, 0.7547], ["O", 0.6345, 0.3302, 0.5432], ["O", 0.9938, 0.9711, 0.8104], ["Ta", 0.6287, 0.5732, 0.9115], ["Hf", 0.9986, 0.5698, 0.8495], ["Hf", 0.3298, 0.0262, 0.7449], ["Hf", 0.357, 0.5595, 0.5536], ["Hf", 0.657, 0.8413, 0.889], ["Ta", 0.8514, 0.7631, 0.7071], ["N", 0.7248, 0.5073, 0.9547], ["O", 0.1322, 0.4133, 0.7533], ["N", 0.4854, 0.9981, 0.5091], ["Hf", 0.7992, 0.3591, 0.8172], ["N", 0.0801, 0.1703, 0.6071], ["N", 0.0473, 0.7465, 0.8581], ["O", 0.9004, 0.4321, 0.8758], ["Hf", 0.1662, 0.7739, 0.7238], ["O", 0.2299, 0.0162, 0.5407], ["O", 0.1555, 0.6507, 0.4805], ["N", 0.2041, 0.1402, 0.7827], ["O", 0.1009, 0.1928, 0.9791], ["N", 0.6419, 0.1512, 0.475], ["Hf", 0.8545, 0.8981, 0.5271], ["Hf", 0.7705, 0.4331, 0.5296], ["Hf", 0.2324, 0.2931, 0.7111], ["O", 0.746, 0.5908, 0.57], ["O", 0.8386, 0.3485, 0.7416], ["Ta", 0.336, 0.1622, 0.8392], ["O", 0.6141, 0.9175, 0.6755], ["Ta", 0.81, 0.1911, 0.7119], ["O", 0.4401, 0.0712, 0.8002], ["O", 0.8865, 0.8645, 0.9847], ["N", 0.2381, 0.2674, 0.8931], ["O", 0.4111, 0.4752, 0.4985], ["Ta", 0.2761, 0.493, 0.7918], ["O", 0.4402, 0.507, 0.6057], ["O", 0.4568, 0.4728, 0.8958], ["O", 0.9386, 0.2066, 0.81], ["O", 0.2254, 0.9996, 0.9542], ["O", 0.212, 0.2611, 0.5007], ["N", 0.2544, 0.0268, 0.8708], ["O", 0.3979, 0.2145, 0.5697], ["O", 0.3643, 0.4299, 0.7322], ["Ta", 0.5308, 0.3279, 0.7297], ["N", 0.6173, 0.3514, 0.7848], ["Ta", 0.5069, 0.4078, 0.8328], ["O", 0.515, 0.9683, 0.8964], ["Hf", 0.8492, 0.7076, 0.611], ["O", 0.2463, 0.6573, 0.7656], ["N", 0.8787, 0.8621, 0.656], ["Hf", 0.6008, 0.1366, 0.9093], ["O", 0.7467, 0.68, 0.885], ["O", 0.2177, 0.1161, 0.6891], ["N", 0.1742, 0.5069, 0.8476], ["O", 0.9591, 0.7731, 0.5547], ["O", 0.2375, 0.8809, 0.7838], ["Hf", 0.4096, 0.5412, 0.6691], ["Hf", 0.2272, 0.1874, 0.5587], ["O", 0.9058, 0.5116, 0.7963], ["Ta", 0.1312, 0.8868, 0.8443], ["N", 0.8303, 0.3532, 0.4707], ["Hf", 0.4031, 0.7556, 0.8039], ["N", 0.3427, 0.3386, 0.8154], ["O", 0.8722, 0.0607, 0.5579], ["O", 0.3042, 0.8372, 0.4783], ["O", 0.1305, 0.8964, 0.6357], ["N", 0.7188, 0.8315, 0.5809], ["O", 0.7892, 0.0713, 0.753], ["N", 0.4332, 0.5637, 0.8124], ["N", 0.9959, 0.6777, 0.7274], ["O", 0.8781, 0.3483, 0.5756], ["Hf", 0.08, 0.6274, 0.54], ["O", 0.728, 0.9918, 0.9387], ["Ta", 0.3575, 0.8982, 0.5335], ["Ta", 0.4797, 0.8134, 0.6929], ["O", 0.7482, 0.8172, 0.7537], ["O", 0.4614, 0.1429, 0.9535]]}, "structure_after_r2scan": {"lattice_angstrom": [[10.88, 0.0, 0.0], [0.0, 10.88, 0.0], [0.0, 0.0, 30.461]], "sites_fractional": [["Si", 0.0017, 0.001, 0.4318], ["Si", 0.1952, 0.2104, 0.4488], ["Si", 0.9416, 0.4624, 0.4523], ["Si", 0.2363, 0.7413, 0.4454], ["Si", 0.5401, 0.0429, 0.4543], ["Si", 0.7399, 0.2463, 0.4423], ["Si", 0.5146, 0.5112, 0.4591], ["Si", 0.7909, 0.8041, 0.4407], ["Si", 0.1095, 0.374, 0.408], ["Si", 0.371, 0.1243, 0.4095], ["Si", 0.1268, 0.8645, 0.3954], ["Si", 0.3871, 0.6278, 0.4075], ["Si", 0.611, 0.3771, 0.4041], ["Si", 0.8691, 0.1318, 0.3959], ["Si", 0.6269, 0.8936, 0.4031], ["Si", 0.8682, 0.6238, 0.4052], ["Si", 0.001, 0.2555, 0.3558], ["Si", 0.2565, 0.0002, 0.3578], ["Si", 0.9941, 0.7406, 0.356], ["Si", 0.251, 0.499, 0.3622], ["Si", 0.4903, 0.2485, 0.3593], ["Si", 0.7487, 0.0028, 0.3541], ["Si", 0.503, 0.755, 0.3594], ["Si", 0.7424, 0.5001, 0.3588], ["Si", 0.125, 0.125, 0.3125], ["Si", 0.375, 0.375, 0.3125], ["Si", 0.125, 0.625, 0.3125], ["Si", 0.375, 0.875, 0.3125], ["Si", 0.625, 0.125, 0.3125], ["Si", 0.875, 0.375, 0.3125], ["Si", 0.625, 0.625, 0.3125], ["Si", 0.875, 0.875, 0.3125], ["Si", 0.0, 0.0, 0.2679], ["Si", 0.25, 0.25, 0.2679], ["Si", 0.0, 0.5, 0.2679], ["Si", 0.25, 0.75, 0.2679], ["Si", 0.5, 0.0, 0.2679], ["Si", 0.75, 0.25, 0.2679], ["Si", 0.5, 0.5, 0.2679], ["Si", 0.75, 0.75, 0.2679], ["Si", 0.125, 0.375, 0.2232], ["Si", 0.375, 0.125, 0.2232], ["Si", 0.125, 0.875, 0.2232], ["Si", 0.375, 0.625, 0.2232], ["Si", 0.625, 0.375, 0.2232], ["Si", 0.875, 0.125, 0.2232], ["Si", 0.625, 0.875, 0.2232], ["Si", 0.875, 0.625, 0.2232], ["Si", 0.0, 0.25, 0.1786], ["Si", 0.25, 0.0, 0.1786], ["Si", 0.0, 0.75, 0.1786], ["Si", 0.25, 0.5, 0.1786], ["Si", 0.5, 0.25, 0.1786], ["Si", 0.75, 0.0, 0.1786], ["Si", 0.5, 0.75, 0.1786], ["Si", 0.75, 0.5, 0.1786], ["Si", 0.125, 0.125, 0.1339], ["Si", 0.375, 0.375, 0.1339], ["Si", 0.125, 0.625, 0.1339], ["Si", 0.375, 0.875, 0.1339], ["Si", 0.625, 0.125, 0.1339], ["Si", 0.875, 0.375, 0.1339], ["Si", 0.625, 0.625, 0.1339], ["Si", 0.875, 0.875, 0.1339], ["Si", 0.9964, 0.0008, 0.0887], ["Si", 0.2582, 0.2423, 0.0897], ["Si", 0.0068, 0.5005, 0.0908], ["Si", 0.2571, 0.7403, 0.0878], ["Si", 0.5035, 0.9983, 0.0872], ["Si", 0.7494, 0.2444, 0.0885], ["Si", 0.5041, 0.4973, 0.0879], ["Si", 0.7472, 0.7522, 0.088], ["Si", 0.1387, 0.3781, 0.0488], ["Si", 0.3883, 0.1288, 0.0413], ["Si", 0.1349, 0.8775, 0.0473], ["Si", 0.386, 0.6199, 0.0384], ["Si", 0.6226, 0.3643, 0.0438], ["Si", 0.8719, 0.1204, 0.041], ["Si", 0.6265, 0.8724, 0.0388], ["Si", 0.8747, 0.6178, 0.0465], ["Si", 0.9972, 0.2699, 0.0089], ["Si", 0.2809, 0.9745, 0.0026], ["Si", 0.9709, 0.7826, 0.0153], ["Si", 0.2852, 0.4618, 0.9983], ["Si", 0.5042, 0.2588, 0.9854], ["Si", 0.7708, 0.9731, 0.9914], ["Si", 0.4892, 0.7644, 0.9909], ["Si", 0.7788, 0.4647, 0.0046], ["O", 0.4656, 0.7317, 0.5352], ["O", 0.3926, 0.2087, 0.724], ["O", 0.3835, 0.9223, 0.5952], ["O", 0.7445, 0.2263, 0.8649], ["Hf", 0.8834, 0.0903, 0.8572], ["O", 0.6297, 0.5623, 0.4928], ["O", 0.6397, 0.2093, 0.704], ["O", 0.01, 0.2033, 0.7137], ["N", 0.2363, 0.733, 0.5661], ["N", 0.5594, 0.8087, 0.8319], ["N", 0.3735, 0.8646, 0.979], ["Ta", 0.6393, 0.7167, 0.5372], ["Hf", 0.0642, 0.0574, 0.6603], ["O", 0.0224, 0.9916, 0.8872], ["Hf", 0.722, 0.9742, 0.628], ["N", 0.2194, 0.6514, 0.6625], ["Hf", 0.5628, 0.1696, 0.5407], ["Ta", 0.2702, 0.8095, 0.6205], ["N", 0.8589, 0.1245, 0.6495], ["Hf", 0.6288, 0.9272, 0.7912], ["O", 0.6661, 0.1084, 0.589], ["Hf", 0.1227, 0.1357, 0.9183], ["O", 0.6639, 0.4554, 0.86], ["O", 0.9515, 0.5268, 0.5032], ["Hf", 0.3472, 0.9123, 0.9127], ["N", 0.645, 0.2676, 0.9515], ["O", 0.9408, 0.1974, 0.9085], ["O", 0.7861, 0.6364, 0.6717], ["N", 0.724, 0.7902, 0.492], ["O", 0.4869, 0.2337, 0.8614], ["O", 0.2761, 0.4007, 0.6523], ["O", 0.2964, 0.7953, 0.8625], ["O", 0.095, 0.0975, 0.4576], ["N", 0.1877, 0.4895, 0.5687], ["O", 0.9959, 0.598, 0.6077], ["N", 0.3118, 0.8832, 0.6945], ["O", 0.3938, 0.37, 0.9788], ["Hf", 0.8076, 0.3342, 0.9251], ["Ta", 0.1412, 0.5181, 0.6302], ["O", 0.5548, 0.4337, 0.6829], ["O", 0.0685, 0.9646, 0.7246], ["Ta", 0.2719, 0.4383, 0.8954], ["O", 0.7314, 0.9809, 0.847], ["O", 0.4867, 0.661, 0.717], ["Hf", 0.9718, 0.4931, 0.7295], ["N", 0.5469, 0.7268, 0.9378], ["O", 0.217, 0.5002, 0.9499], ["N", 0.8927, 0.367, 0.9843], ["N", 0.9072, 0.9031, 0.4614], ["Ta", 0.0318, 0.1042, 0.7666], ["Ta", 0.9082, 0.1925, 0.591], ["O", 0.0482, 0.4214, 0.6738], ["O", 0.439, 0.7305, 0.6399], ["O", 0.4702, 0.8884, 0.7557], ["O", 0.6307, 0.3354, 0.5377], ["O", 0.9852, 0.9785, 0.8084], ["Ta", 0.6233, 0.5779, 0.9116], ["Hf", 0.996, 0.5725, 0.8489], ["Hf", 0.3181, 0.0353, 0.7431], ["Hf", 0.3569, 0.5661, 0.5501], ["Hf", 0.653, 0.847, 0.8917], ["Ta", 0.8405, 0.7659, 0.7065], ["N", 0.7195, 0.5106, 0.9541], ["O", 0.1274, 0.4224, 0.7539], ["N", 0.4874, 0.0024, 0.5069], ["Hf", 0.7939, 0.3659, 0.8173], ["N", 0.0778, 0.1793, 0.6044], ["N", 0.0388, 0.7519, 0.8537], ["O", 0.8935, 0.4381, 0.8749], ["Hf", 0.163, 0.78, 0.7223], ["O", 0.229, 0.0245, 0.5378], ["O", 0.1578, 0.6551, 0.4799], ["N", 0.1941, 0.1434, 0.7835], ["O", 0.0962, 0.2059, 0.9761], ["N", 0.6455, 0.1507, 0.4733], ["Hf", 0.8557, 0.8993, 0.5257], ["Hf", 0.7681, 0.4383, 0.5268], ["Hf", 0.219, 0.3108, 0.7052], ["O", 0.7441, 0.5958, 0.5682], ["O", 0.8355, 0.3619, 0.7342], ["Ta", 0.3253, 0.1677, 0.8374], ["O", 0.6045, 0.9265, 0.6732], ["Ta", 0.8132, 0.2014, 0.7073], ["O", 0.4321, 0.0749, 0.7979], ["O", 0.8828, 0.8675, 0.9846], ["N", 0.2321, 0.2718, 0.889], ["O", 0.4097, 0.4783, 0.4958], ["Ta", 0.2722, 0.4973, 0.7901], ["O", 0.4462, 0.522, 0.6017], ["O", 0.4485, 0.4774, 0.8943], ["O", 0.9303, 0.2165, 0.809], ["O", 0.217, 0.005, 0.9536], ["O", 0.2155, 0.264, 0.4984], ["N", 0.2497, 0.0314, 0.8693], ["O", 0.4015, 0.2117, 0.5677], ["O", 0.3559, 0.4368, 0.7293], ["Ta", 0.5249, 0.3268, 0.7282], ["N", 0.6148, 0.3603, 0.7831], ["Ta", 0.502, 0.4122, 0.8312], ["O", 0.5089, 0.9705, 0.8963], ["Hf", 0.8468, 0.7075, 0.61], ["O", 0.2474, 0.6632, 0.7632], ["N", 0.8699, 0.8619, 0.6554], ["Hf", 0.5902, 0.1424, 0.9073], ["O", 0.7389, 0.6858, 0.8847], ["O", 0.2177, 0.1295, 0.686], ["N", 0.1741, 0.5125, 0.8475], ["O", 0.9574, 0.7723, 0.5547], ["O", 0.2269, 0.8832, 0.7836], ["Hf", 0.4139, 0.5468, 0.6659], ["Hf", 0.2291, 0.1951, 0.5567], ["O", 0.9088, 0.5122, 0.7949], ["Ta", 0.1219, 0.8941, 0.8424], ["N", 0.831, 0.356, 0.4689], ["Hf", 0.3909, 0.76, 0.8062], ["N", 0.3416, 0.3437, 0.8111], ["O", 0.8885, 0.0651, 0.5504], ["O", 0.303, 0.8432, 0.4768], ["O", 0.1273, 0.9054, 0.6336], ["N", 0.7191, 0.8371, 0.5796], ["O", 0.8192, 0.0802, 0.748], ["N", 0.4292, 0.5692, 0.8109], ["N", 0.9911, 0.6861, 0.7257], ["O", 0.8709, 0.3511, 0.5741], ["Hf", 0.0777, 0.6296, 0.5377], ["O", 0.722, 0.9924, 0.9392], ["Ta", 0.3577, 0.9076, 0.5309], ["Ta", 0.4772, 0.8176, 0.6931], ["O", 0.7319, 0.8257, 0.7516], ["O", 0.4506, 0.1506, 0.9495]]}, "definitions": "The barrier for holes is the channel's valence edge less the insulator's, and that for electrons is the insulator's conduction edge less the channel's. By our own rule, the glass's valence edge passes over one filled level for every 20 anions, which in oxides usually puts it 0.2 to 0.7 eV under the highest, and with nitrogen can put it further. Its conduction edge passes over up to as many empty levels that are spread over fewer than ten atoms.", "run_times": ["r²SCAN and HSE06 on the channel's crystal in our DFT code (8 atoms): 26 s on 16 vCPUs (Intel Xeon).", "melt, quench and vibrations of the glass with PET-MAD, 6 runs (102 atoms): 3,361 to 5,894 s each on 4 vCPUs (AMD EPYC).", "r²SCAN relaxation of the glass in our DFT code, 6 runs (102 atoms): 476 to 1,378 s each on 16 vCPUs (Intel Xeon).", "levels of the glass in our DFT code, once with HSE06 and twice with dielectric-dependent PBE0, 6 runs (102 atoms): 443 to 1,097 s each on 16 vCPUs (AMD EPYC, Intel Xeon).", "melt and quench of the insulator on the channel with PET-MAD, 10 runs (218 atoms): 842 to 1,650 s each on 16 vCPUs (AMD EPYC, Intel Xeon).", "r²SCAN relaxation of the stack in our DFT code, 10 runs (218 atoms): 162 to 438 s each on 16 vCPUs (AMD EPYC, Intel Xeon)."]}